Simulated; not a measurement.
{"formula": "MgPdPt3", "space_group": "P2_1/m", "property": "electric field gradients and quadrupole couplings", "method": {"name": "r²SCAN", "program": "our DFT code", "known_error": "These runs use's own PAW data, which differ from the ground state's."}, "notes": ["The gradients are for atoms at rest. Vzz is the tensor's principal value of largest size. A coupling is the size of eQVzz/h, for the isotope's tabulated quadrupole moment Q (Stone, IAEA, INDC(NDS)-0833, 2021). A site's number counts its element's sites in the structure's order.", "Spin–orbit coupling is left out, which can move the gradients at and beside Pt. In our tests it moved some heavy elements' by next to nothing, and Bi's in Bi₂Se₃ by over half."], "caution": "Some of these results are doubtful; see the notes after them.", "values": {"sites": {"Mg": {"Vzz_1e21_V_per_m2": -0.31, "asymmetry": 0.45, "isotope": "25Mg", "quadrupole_coupling_size_MHz": 1.47, "highest_NQR_line_MHz": 0.426}, "Pd": {"Vzz_1e21_V_per_m2": 2.93, "asymmetry": 0.41, "isotope": "105Pd", "quadrupole_coupling_size_MHz": 46.8, "highest_NQR_line_MHz": 13.6}, "Pt1": {"Vzz_1e21_V_per_m2": -2.34, "asymmetry": 0.98}, "Pt2": {"Vzz_1e21_V_per_m2": 3.4, "asymmetry": 0.97}, "Pt3": {"Vzz_1e21_V_per_m2": -3.24, "asymmetry": 0.36, "Vzz_axis": "along its bonds to Mg and Pt"}}}, "structure": {"cell": {"a": 6.178, "b": 3.961, "c": 6.244, "beta": 90.65}, "sites": [["Mg", "2e", 0.2464, 0.25, 0.25], ["Pd", "2e", 0.0527, 0.25, 0.8533], ["Pt", "2e", 0.4484, 0.25, 0.6463], ["Pt", "2e", 0.643, 0.25, 0.0546], ["Pt", "2e", 0.8537, 0.25, 0.4494]], "relaxed_in": "r²SCAN", "starting_structure": "a calculated one from the Alexandria database"}, "ground_state": {"method": "r²SCAN", "program": "our DFT code", "energy_above_hull_meV_per_atom": 71, "magnetic_order": "none"}, "notes_on_the_results": {"notes": ["By Löwdin's projections in our DFT code, Pt1's d orbitals hold 9.11 electrons, and dxy + dx²−y² − (dxz + dyz)/2 − dz² is +0.04, with z along the axis of Vzz; Pt2's d orbitals hold 9.12 electrons, and dxy + dx²−y² − (dxz + dyz)/2 − dz² is +0.02, with z along the axis of Vzz; Pt3's d orbitals hold 9.12 electrons, and dxy + dx²−y² − (dxz + dyz)/2 − dz² is −0.09, with z along the axis of Vzz. These counts move charge from anions to cations, so they compare only between sites with like neighbours, and to about 0.03 electron. A positive imbalance makes Vzz more positive, but uneven p orbitals, which aren't counted, often outweigh it.", "The gradient at Pd, Pt1, Pt2 and Pt3 is what is left of large parts that cancel. In our repeats of gradients over 0.3 × 10²¹ V/m² that passed our other checks, our DFT code's and VASP's sizes differed by over a quarter at 3 of 36 sites of Pd.", "At Mg and Pd, a coarser mesh of k-points may change the gradient by up to a quarter, or by 0.04 × 10²¹ V/m² where it is small.", "We haven't compared a gradient at Pt1, Pt2 and Pt3 with measurement, so the known error doesn't cover it.", "Where the asymmetry is near 1, Vzz's sign and axis say little."]}, "run_times": {"this_property": ["Our DFT code, r²SCAN single point with electric field gradients (10 atoms, 2,618 k-points): 66 s on 16 vCPUs (Intel Xeon).", "Our DFT code, r²SCAN single point with electric field gradients on a coarser k-mesh as a check (10 atoms, 1,210 k-points): 88 s on 4 vCPUs (Intel Xeon).", "Our DFT code, r²SCAN single point (10 atoms, 560 k-points): 13 s on 16 vCPUs (AMD EPYC).", "Together these used 27 vCPU-minutes."]}}